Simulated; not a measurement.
{"formula": "BaSrV4N8", "space_group": "P-31m", "property": "elastic stiffness", "method": {"name": "r²SCAN, from the stresses under strains of about 1% with the atoms relaxed, at 0 K", "program": "dft", "known_error": "In our tests of r²SCAN on semiconductors and insulators without moments, the bulk modulus was typically 6% from the measured one (167 crystals), and the shear modulus 4%, mostly too high (57)."}, "notes": ["The constants are the independent ones, in Voigt's notation, with x along a and y in the plane of a and b.", "The first three moduli are a polycrystal's, as Hill's means of Reuss's and Voigt's bounds, and they give the sound speeds and the Debye temperature. The hydrostatic bulk modulus is a single crystal's, in the limit of zero pressure. The minimum conductivity is Cahill's estimate of what vibrations alone would carry in the same solid fully disordered, at high temperature, and isn't the crystal's.", "An elastically stable crystal can still have unstable vibrations.", "The remaining notes are on the crystal's structure and ground state.", "The gap in r²SCAN is typically 20 to 30% too narrow, by our tests."], "values": {"bulk_modulus_GPa": 95.0, "shear_modulus_GPa": 47.2, "young_modulus_GPa": 122, "poisson_ratio": 0.29, "elastically_stable": true, "elastic_constants_GPa": {"C11": 188, "C12": 80.2, "C13": 53.4, "C33": 128, "C44": 40.9, "C15": -7.6}, "density_g_per_cm3": 4.35, "hydrostatic_bulk_modulus_GPa": 92.3, "bulk_modulus_bounds_GPa": [92.3, 97.7], "shear_modulus_bounds_GPa": [46.1, 48.4], "universal_anisotropy_index": 0.31, "bulk_over_shear_modulus": 2.01, "young_moduli_along_x_y_z_GPa": [143, 143, 107], "linear_compressibilities_along_x_y_z_per_TPa": [2.6, 2.6, 5.63], "longitudinal_sound_speed_km_per_s": 6.03, "transverse_sound_speed_km_per_s": 3.3, "mean_sound_speed_km_per_s": 3.68, "debye_temperature_K": 446, "minimum_lattice_thermal_conductivity_W_per_m_K": 1.2}, "structure": {"cell": {"a": 5.441, "c": 8.06}, "sites": [["Ba", "1a", 0, 0, 0], ["Sr", "1b", 0, 0, 0.5], ["V", "4h", "1/3", "2/3", 0.2211], ["N", "2c", "1/3", "2/3", 0], ["N", "6k", 0.3668, 0, 0.2833]], "relaxed_in": "r²SCAN", "starting_structure": "a calculated one, made by putting other elements into a structure from the Materials Project or the Crystallography Open Database and relaxing it with the learned potential PET-OMat"}, "ground_state": {"method": "r²SCAN", "program": "dft", "energy_above_hull_meV_per_atom": 0, "magnetic_order": "none"}, "run_times": {"this_property": ["r²SCAN relaxation in a fixed cell for the elastic constants, 4 runs (14 atoms, 81 k-points): from 7 s (2 steps) to 31 s (4 steps) on 4 vCPUs, summing to 78 s.", "r²SCAN relaxation in a fixed cell for the elastic constants (14 atoms, 81 k-points, 4 steps): 8 s on 16 vCPUs (AMD EPYC).", "Together these used 7.3 vCPU-minutes."]}}